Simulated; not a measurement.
{"formula": "PtSe", "space_group": "R-3m", "property": "one free layer's structure and bands, and the energy to peel it off the crystal", "method": {"name": "r²SCAN+rVV10", "program": "dft", "known_error": "In our tests its exfoliation energies lay within the wide scatter of measurements for three crystals and 35% under the one measurement for a fourth, and of gapless layers only graphene has been compared, whose work function it put 0.3 eV too low."}, "notes": ["The layer's values leave out spin–orbit coupling.", "The shortest contact between the crystal's layers is Se–Se.", "The layer was relaxed with about 14 Å of vacuum between its images, keeping its symmetry, and wasn't tested for distortions or unstable vibrations. Its cell is converged to about 0.3% by its stress, with any steps made between relaxations in fixed cells.", "The space group and the ground state are the bulk crystal's, as are the sizes of the errors in the later notes, though their warnings about the method hold for the layer too."], "caution": "The crystal's structure or ground state is in some doubt; see the notes after the results.", "values": {"exfoliation_energy_meV_per_Å2": 40.7, "exfoliation_energy_meV_per_atom": 124, "layer_band_gap_eV": 0.0, "layer_states_at_fermi_level_per_eV_per_atom": 0.58, "layer_work_function_eV": 5.18, "layer_magnetic_order": "none", "layer_thickness_between_outermost_nuclei_Å": 3.87, "layer_strain_when_freed_percent": -0.2, "layer_spacing_in_the_crystal_Å": 6.48, "shortest_contact_between_layers_Å": 3.4}, "structure": {"free_layer": {"layer_group_in_its_standard_setting": "p-3m1", "cell": {"a": 3.734, "b": 3.734, "gamma": 120.0}, "columns": ["element", "x", "y", "height_Å"], "atoms": [["Pt", 0.6667, 0.3333, -0.808], ["Pt", 0.3333, 0.6667, 0.808], ["Se", 0.0, 0.0, -1.937], ["Se", 0.0, 0.0, 1.937]], "relaxed_in": "r²SCAN+rVV10"}, "bulk_crystal": {"cell": {"a": 3.743, "c": 19.433}, "sites": [["Pt", "6c", 0, 0, 0.1256], ["Se", "6c", 0, 0, 0.4007]], "relaxed_in": "r²SCAN+rVV10", "starting_structure": "a calculated one from the Alexandria database"}}, "ground_state": {"method": "r²SCAN+rVV10", "program": "dft", "energy_above_hull_meV_per_atom": 65, "magnetic_order": "none"}, "notes_on_the_results": {"notes": ["The remaining notes are on the crystal's structure and ground state.", "Another structure of this formula, one built by analogy with a form of PdSe, in space group P4_2/m, lies 40 meV per atom below the crystal."]}, "run_times": {"this_property": ["r²SCAN+rVV10 single point, 9 runs (4 atoms): from 7 s (225 k-points, cell with vacuum) to 65 s (2,475 k-points) on 4 vCPUs, summing to 5.0 min.", "r²SCAN+rVV10 single point (4 atoms, 2,475 k-points): 21 s on 16 vCPUs (AMD EPYC).", "r²SCAN+rVV10 relaxation in a fixed cell, 3 runs (4 atoms, 225 k-points, cell with vacuum): from 15 s (5 steps) to 19 s (4 steps) on 4 vCPUs, summing to 49 s.", "r²SCAN+rVV10 single point with band energies (4 atoms, 225 k-points, bands at 115 k-points, cell with vacuum): 17 s on 4 vCPUs (Intel Xeon).", "Together these used 30 vCPU-minutes."]}}